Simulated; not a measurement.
{"formula": "Ca8Rh2Au", "space_group": "Cm", "property": "Mössbauer parameters", "of": {"nucleus": "197Au"}, "method": {"name": "r²SCAN", "program": "dft", "known_error": "Those of linear gold(I) were 11 to 38% too small, and those of square-planar gold(III) up to 1.9 mm/s off, most of all where the measured one is near zero."}, "notes": ["Spin–orbit coupling is left out, which can move the gradients at and beside Au. In our tests it moved some heavy elements' by next to nothing, and Bi's in Bi₂Se₃ by over half.", "The line was fitted to shifts from −1.47 to +2.45 mm/s, so one outside that range may be further off."], "values": {"sites": {"Au": {"isomer_shift_mm_per_s": null, "quadrupole_splitting_mm_per_s": 1.19, "Vzz_1e21_V_per_m2": 10.5, "asymmetry": 0.69, "Vzz_axis": "along b"}}}, "structure": {"cell": {"a": 8.756, "b": 12.921, "c": 6.109, "beta": 106.96}, "sites": [["Ca", "2a", 0, 0, 0], ["Ca", "2a", 0.262, 0, 0.5957], ["Ca", "4b", 0.1256, 0.2767, 0.7883], ["Ca", "4b", 0.3328, 0.3646, 0.3778], ["Ca", "4b", 0.4244, 0.1364, 0.1924], ["Rh", "4b", 0.1318, 0.1861, 0.297], ["Au", "2a", 0.6251, 0, 0.9678]], "relaxed_in": "r²SCAN", "starting_structure": "a calculated one from the Alexandria database"}, "ground_state": {"method": "r²SCAN", "program": "dft", "energy_above_hull_meV_per_atom": 62, "magnetic_order": "none"}, "notes_on_the_results": {"notes": ["The parameters are for atoms at rest. Velocities are for the γ ray of 77.3 keV. The splitting has the sign of eQVzz, for the ground level's tabulated quadrupole moment Q of +547 mb (Stone, IAEA, INDC(NDS)-0833, 2021).", "At Au the isomer shift comes out as +7.01 mm/s.", "By Löwdin's projections in the DFT code, Au's d orbitals hold 9.70 electrons, and dxy + dx²−y² − (dxz + dyz)/2 − dz² is +0.01, with z along the axis of Vzz. These counts move charge from anions to cations, so they compare only between sites with like neighbours, and to about 0.03 electron. A positive imbalance makes Vzz more positive, but uneven p orbitals, which aren't counted, often outweigh it.", "The isomer shift is against a source in Pt, from the density at the nucleus by a straight line that is fitted to the measured shifts of 12 sites. It misses those by nearly a fifth of their range, so the shift isn't given as a value."]}, "run_times": {"this_property": ["r²SCAN single point with electric field gradients (11 atoms, 640 k-points): 5.6 min on 4 vCPUs (Intel Xeon).", "r²SCAN single point with electric field gradients on a coarser k-mesh as a check (11 atoms, 288 k-points): 3.0 min on 4 vCPUs (Intel Xeon).", "r²SCAN single point (11 atoms, 288 k-points): 35 s on 16 vCPUs (AMD EPYC).", "Together these used 44 vCPU-minutes."]}}